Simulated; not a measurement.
{"formula": "NbVCrFe", "space_group": "F-43m", "property": "optical response and colour of a metal", "method": {"name": "r²SCAN", "program": "dft", "known_error": "In our tests on 21 metals, its reflectance near 633 nm missed the measured one by 4 percentage points in the median, but by 19 to 28 in copper, TiN and AuAl₂, and in an earlier test by 38 in VN."}, "notes": ["The spectrum is that of independent particles, without local fields or spin–orbit coupling. The free electrons' damping isn't calculated, but taken as 0.1 eV. The transitions between bands are smeared by 0.1 eV, and their lifetimes, which would smooth peaks and dips, are left out.", "A reflectance is a flat surface's at normal incidence, and the colour is that of its mirror reflection in daylight. They and ε are means over polarisations. The film is free-standing and has that mean ε, and the sunlight is AM1.5G. The sphere is far smaller than the wavelength, and a value for a range is a mean over photon energy. The dip is the lowest clear local minimum from 390 to 750 nm, and its place is only rough.", "These are the figures of the magnetic order that is given, and can change much with that order. The plasma energy and colour can be far off if the moments are false.", "The lowest plasmon is taken as the first energy at which ε₁ rises through zero with an ε₂ under 2, or under 5 if that zero is sharp. The strongest peak of energy loss can lie far higher. Over 8 eV ε₁ often grazes zero, so the plasmon can be many eV wide, and another zero could have counted. Its energy hasn't been tested against measurement.", "The remaining notes are on the crystal's structure and ground state.", "r²SCAN puts the magnetic metals Cr, Fe and Co too low in energy beside many of their compounds, so one that has been made can seem unstable, most of all where that element is among its competing phases.", "r²SCAN can give a metal moments that are too large, or that the real one lacks, and can choose the wrong order."], "values": {"unscreened_plasma_energy_of_free_electrons_eV": 4.91, "lowest_plasmon_eV": 10.15, "interband_onset_eV": null, "reflectance_percent": {"450 nm": 52, "550 nm": 56, "633 nm": 58, "650 nm": 58}, "permittivity_at_633_nm": {"ε1": 0.82, "ε2": 27}, "dip_in_reflectance": {"wavelength_nm": 450, "reflectance_percent": 52}, "interband_ε2": {"0.5 eV": 66, "0.75 eV": 43, "1 eV": 48, "1.25 eV": 43, "1.5 eV": 30, "2 eV": 26, "3 eV": 22, "5 eV": 14}, "colour_CIELAB": {"L*": 80, "a*": 1, "b*": 3, "C*": 3}, "sunlight_absorbed_by_an_opaque_piece_percent": 39, "daylight_through_a_10_nm_film_percent": 18, "absorption_of_a_small_sphere_in_water_um2_per_um3": {"400 to 700 nm": 11, "700 to 1350 nm": 4.1}, "mean_interband_ε2_from_800_to_2500_nm": 44}, "structure": {"cell": {"a": 6.056}, "sites": [["Nb", "4a", 0, 0, 0], ["V", "4b", 0.5, 0.5, 0.5], ["Cr", "4c", 0.25, 0.25, 0.25], ["Fe", "4d", 0.75, 0.75, 0.75]], "relaxed_in": "r²SCAN", "starting_structure": "a calculated one from the Alexandria database"}, "ground_state": {"method": "r²SCAN", "program": "dft", "energy_above_hull_meV_per_atom": 124, "magnetic_order": "ferrimagnetic"}, "notes_on_the_results": {"notes": ["The mean ε₁ first rises through zero at 0.87 eV, but with an ε₂ of 49 that is too damped to count as a plasmon. The lowest zero that is sharp, or has little loss, is the plasmon at 10.15 eV.", "The mean ε₂ of the transitions between bands is already over 1 at 0.3 eV, the lowest energy that is looked at, so no onset is given. A clear window, in which it stays under 1 just above the plasmon, is looked for only where the plasmon lies under 5 eV.", "The absorption of a small sphere of it in water has no strong, clear peak between 0.5 and 5 eV, but rises to 35 μm² per μm³ by 5 eV. The sphere's plasmon needs ε₁ near −3.5 and a small ε₂."]}, "run_times": {"this_property": ["r²SCAN single point with independent-particle optics (4 atoms, 16×16×16 k-mesh, 68 bands, k·p interpolation between the k-points, spin-polarised): 2.6 min on 4 vCPUs (Intel Xeon)."]}}